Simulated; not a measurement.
{"formula": "BaAs2O6", "space_group": "C2/c", "property": "point defect", "of": {"defect": "K on Ba's site"}, "method": {"name": "r²SCAN supercell at one k-point, searched from several starting structures in PBEsol, corrected for its size, and set against HSE06's band edges", "program": "VASP 6.6.1, with our DFT code for the band edges and the permittivity, and pydefect 0.10.1 for the correction", "known_error": "Twenty-four acceptors' levels were 0.26 eV from measured ones on average, and mostly too deep, and localised holes were up to 0.8 eV too deep; formation energies were 0.5 eV off for Schottky and Frenkel pairs, nearly all in halides, and a like calculation of neutral oxygen vacancies was 0.8 eV off."}, "notes": ["Charges from +1 to −1 were calculated, in a supercell of 72 atoms whose images lie 9.8 Å apart. There, at one mean-value k-point, away from Γ, VASP relaxed ten defect structures with PBEsol, and then, with r²SCAN, the best at each charge that the defect held. A relaxation stops, often at its first step in the second functional, once it is predicted to gain under 4 meV more in the first or 8 meV in the second, and that gain is counted. One that runs out of steps may have up to 50 meV left. The size correction (after Kumagai and Oba) uses a static permittivity of 9.1 to 10.0 by axis.", "The remaining notes are on the crystal's structure and ground state.", "A real form can lie above another if it is made at high pressure or temperature. DFT can also misrank two forms, as r²SCAN puts rutile above anatase, and hcp Co above bcc.", "The gap in r²SCAN is typically 20 to 30% too narrow, by our tests."], "caution": "Some of these results are doubtful; see the notes after them.", "structure": {"cell": {"a": 7.358, "b": 17.848, "c": 4.991, "beta": 128.47}, "sites": [["Ba", "4e", 0, 0.1442, 0.25], ["As", "4e", 0, 0.5344, 0.25], ["As", "4e", 0, 0.6878, 0.25], ["O", "8f", 0.1443, 0.2678, 0.6459], ["O", "8f", 0.1776, 0.4695, 0.6059], ["O", "8f", 0.1834, 0.3844, 0.0374]], "relaxed_in": "r²SCAN", "starting_structure": "a calculated one from the Materials Project"}, "values": {"host_band_gap_eV": 5.0, "stable_charges": [0, -1], "further_charges_may_be_stable": true, "transition_levels": [{"charges": "0/-1", "above_valence_band_eV": 1.39, "below_conduction_band_eV": 3.61, "kind": "hole localised at the defect"}], "formation_energy_with_fermi_level_at_valence_band_top_eV": {"0": 1.46, "-1": 2.85}, "formation_energy_with_fermi_level_in_mid_gap_eV": 0.34, "growth_for_these_energies": {"favours_the_defect": "most", "chemical_potentials_from_elements_at_0_K_eV": {"K": -3.45, "Ba": -7.33}, "in_equilibrium_with": ["O₂ gas at 1000 K and 1 bar", "solid KAsO₃ from the Materials Project", "solid KAs₃O₈ (structure by analogy)"]}, "unpaired_electrons": {"0": 1, "-1": 0}, "capture_of_a_carrier": {"charge_before": 0, "captures": "electron", "zero_phonon_line_eV": 3.61, "relaxation_energy_eV": 1.5, "mean_phonon_energy_meV": 60, "huang_rhys_factor": 25.2, "classical_barrier_to_nonradiative_capture_eV": 0.74, "emission_peak_if_radiative_eV": 2.11, "emission_width_at_300_K_eV": 0.78}}, "ground_state": {"method": "r²SCAN", "program": "our DFT code", "energy_above_hull_meV_per_atom": 10, "magnetic_order": "none"}, "notes_on_the_results": {"notes": ["Aligned by the mean electrostatic potential, HSE06's valence-band top lies 0.79 eV below r²SCAN's, and its conduction-band bottom 0.42 eV above r²SCAN's, whose gap is 3.80 eV with the supercell's settings. Unless it is said below, a deep level stays put while those edges move, so its depth changes by that edge's shift.", "At the level (0/−1) the hole is localised on a pair of O that were 2.89 Å apart. Its energy is taken from the orbital that it empties, in the distorted cell with that orbital filled, since r²SCAN would spread it out, and moves with the valence-band top from r²SCAN to HSE06. It isn't known whether the defect can turn positive, since no starting structure put a second hole into the first one's distortion.", "At a charge of −1, it has 8 O at 2.76 to 2.89 Å, where Ba had 8 O at 2.70 to 2.85 Å. At a charge of 0 the defect has the localised hole. It is shared by two O, which close from 2.89 to 2.33 Å and hold 53% and 38% of its orbital.", "At a charge of 0 the defect can capture an electron from the conduction-band bottom, which frees 3.61 eV. The atoms then move, by 3.7 amu^½ Å in mass-weighted distance, and give 1.50 eV to phonons, so the emission peaks at 2.11 eV. Of that relaxation, 0.36 eV is the correction for the cell's size, mostly for the ions' polarisation beyond it. The motion and its forces are only those within the cell. By the forces that set off that motion, the phonons' mean energy is 60 meV, and so the Huang–Rhys factor is 25. That makes the band 0.70 eV wide at half its height in the cold, and 0.78 eV at 300 K. The two states' parabolas cross 0.74 eV up, which is the classical barrier to capture without light. Any error in HSE06's gap passes into these energies. Stiff modes rule the phonons' mean energy, so the Huang–Rhys factor is a lower bound. The electron is taken from its band's edge, though by this method it first traps itself in this crystal, by 0.84 eV, which would lower the zero-phonon line by as much. In our tests in GaN, this method's emission peaks were 0.15 to 0.9 eV too low.", "By this method a hole also traps itself in the perfect crystal, by 0.88 eV, so no more than the rest of its depth binds it to the defect.", "With the Fermi level at the valence-band top, the formation energy is 3.10 eV at a charge of +1. By these runs that charge is never stable, and in a larger cell the defect may not keep it.", "O₂ is taken as no richer than at 1000 K and 1 bar, and all else is at 0 K. With the Fermi level less than 2.16 eV below the conduction-band bottom its energy is below zero, so it would form until it had pushed the Fermi level back.", "Only the nearest neighbours are listed, so longer bonds may be left out. HSE06 often makes so wide a gap too narrow, by a few tenths of an eV or, in the widest, by over 2 eV, so levels may lie further from one edge or both than is given, and one just inside the true gap may be missed. The edges' error also passes into the formation energies of charged states, and of those with a shallow or localised carrier.", "The remaining notes are on the crystal's structure and ground state.", "The crystal lies 10 meV per atom above another structure of this formula, one built by analogy with a form of SrAs₂O₆, in space group P6_3/mcm."]}, "run_times": {"this_property": ["Our DFT code, r²SCAN single point (18 atoms, 36 k-points): 9 s on 4 vCPUs (AMD EPYC).", "Our DFT code, HSE06 single point (18 atoms, 24 k-points): 38 s on 16 vCPUs (AMD EPYC).", "Our DFT code, r²SCAN single point with band energies (18 atoms, 72 k-points, bands at 4 k-points): 16 s on 4 vCPUs (AMD EPYC).", "Our DFT code, r²SCAN DFPT Γ-point phonons, permittivity and Born charges with their ground state (18 atoms, 36 k-points, further k-points of its own for the field's response): 40 s on 16 vCPUs (AMD EPYC).", "pydefect, finite-size charge corrections, 19 runs: 2 to 3 s each on 4 vCPUs, summing to 42 s.", "Its runs, timed or not, include those on the perfect crystal, and any on an element, but not those behind its hull of competing phases."]}}